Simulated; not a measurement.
{"material": "amorphous Ta₅₈Pb₄₂ oxide", "nominal_atomic_percent": {"O": 65.16, "Pb": 14.63, "Ta": 20.21}, "how_its_cells_were_made": "The learned potential PET-MAD-S 1.6 cooled 6 melts of about 99 atoms (starting temperature 4300 to 4400 K) at 94 to 98 K/ps, with its pressure corrected to DFT's, to 45% of their starting temperature, and then to 300 K in a few ps. VASP, in r²SCAN+rVV10 without spin, then relaxed each glass's atoms and volume at 0 K. Springs kept the hot anions from pairing. So fast a quench leaves more disorder than a real glass has, and the composition may really crystallise or unmix.", "cell": "Number 3 of 6. One cell's values scatter about the glass's.", "atoms_in_the_cell": {"O": 65, "Pb": 15, "Ta": 20}, "structure": {"method": "A learned potential's quench, last relaxed in r²SCAN+rVV10 by our DFT code.", "cubic_cell_side_angstrom": 11.509, "positions_angstrom": {"O": [[1.69, 8.28, 0.21], [2.12, 0.3, 4.26], [8.39, 2.63, 3.64], [0.03, 11.02, 6.21], [3.94, 3.56, 11.16], [2.55, 10.43, 1.9], [2.6, 1.71, 9.61], [7.03, 3.06, 1.62], [9.57, 11.14, 8.54], [7.52, 0.89, 0.7], [0.11, 5.86, 1.13], [8.06, 8.74, 8.72], [4.28, 6.25, 8.25], [8.06, 5.87, 1.23], [7.45, 4.1, 10.47], [5.6, 1.15, 3.13], [10.14, 1.68, 6.28], [7.33, 8.49, 3.69], [1.2, 5.46, 4.28], [7.96, 0.54, 4.68], [8.23, 2.07, 7.75], [10.27, 7.61, 10.03], [6.39, 2.16, 6.14], [9.34, 1.78, 10.2], [8.44, 4.1, 5.81], [2.19, 4.22, 8.55], [6.96, 5.08, 3.58], [11.49, 9.79, 1.71], [4.05, 9.05, 5.65], [2.23, 8.24, 7.89], [4.74, 7.08, 3.34], [2.41, 5.92, 10.62], [10.94, 7.36, 5.82], [1.1, 0.55, 0.59], [8.77, 9.49, 6.25], [4.95, 9.87, 3.3], [6.54, 8.67, 0.66], [10.9, 3.3, 8.43], [9.92, 9.53, 4.13], [0.33, 1.04, 8.96], [4.83, 3.66, 8.82], [2.83, 5.2, 1.85], [2.14, 7.41, 2.65], [0.87, 9.18, 4.56], [1.76, 1.75, 6.61], [6.44, 1.72, 9.83], [8.03, 10.86, 2.55], [5.2, 8.89, 8.1], [9.95, 4.97, 3.39], [4.08, 4.46, 4.03], [11.45, 10.17, 10.42], [5.21, 5.97, 10.9], [3.38, 6.55, 5.69], [10.97, 8.98, 7.89], [0.68, 3.45, 11.04], [0.22, 2.82, 4.49], [6.82, 11.06, 7.83], [4.53, 0.88, 0.05], [6.46, 10.05, 5.5], [6.31, 7.58, 6.13], [2.82, 10.43, 10.34], [9.42, 3.35, 1.02], [8.89, 9.98, 11.12], [11.29, 0.32, 3.5], [4.52, 1.19, 8.09]], "Pb": [[3.42, 3.34, 6.82], [2.12, 11.21, 8.24], [2.98, 1.31, 1.62], [6.66, 10.53, 10.89], [0.14, 3.61, 1.79], [10.96, 4.61, 5.62], [11.26, 7.2, 3.37], [8.5, 8.32, 1.54], [4.35, 8.67, 1.4], [0.32, 6.9, 8.4], [10.23, 0.1, 0.89], [5.12, 4.65, 1.76], [7.46, 6.32, 10.52], [6.19, 5.0, 5.61], [4.43, 0.03, 4.9]], "Ta": [[6.39, 1.32, 7.94], [1.79, 6.49, 0.84], [7.33, 1.23, 2.67], [3.98, 5.16, 9.8], [10.03, 1.41, 8.4], [4.39, 2.05, 10.11], [8.07, 2.64, 11.33], [6.91, 9.14, 7.29], [1.01, 10.43, 3.19], [2.95, 5.95, 3.89], [1.01, 2.93, 9.36], [10.77, 9.23, 5.97], [5.47, 8.44, 4.44], [8.37, 4.51, 2.5], [8.15, 10.12, 4.38], [9.86, 9.35, 9.56], [0.57, 1.17, 5.24], [1.48, 10.21, 0.03], [3.82, 7.78, 7.17], [8.35, 2.27, 5.69]]}}, "density": {"method": "The volume that VASP's r²SCAN+rVV10 gave after the learned potential's quench.", "known_error": "It was 4% from the measured density (root mean square) in 45 oxide glasses and dense films.", "g_per_cm3": 8.46}, "thermal_conductivity": {"method": "Calculated by the harmonic theory of Allen and Feldman, in r²SCAN+rVV10 without spin, by our plane-wave PAW DFT code. That relaxed the cell's atoms again at its volume, to 0.003 eV/Å, and found its force constants by perturbation theory, at 500 eV and Γ. They were interpolated to 4×4×4 wavevectors, with the long-ranged forces of the Born charges. A mode's diffusivity sums its couplings to the others by the heat flux, and we gave that sum's delta function a Gaussian's standard deviation of 0.91 meV, which is four spacings of the lower half of the modes. The modes have Bose–Einstein statistics, and the structure is frozen at every temperature. Anharmonicity, the long free paths of sound waves, any electrons' heat and a film's interfaces are left out.", "known_error": "It usually reads low, and it failed its check on films. For about 55 bulk oxide glasses at room temperature, it gave a median 0.8 of the measured value, and 0.65 to 1.1 for eight in ten. About a quarter of those were measured as diffusivities, which we multiplied by our own heat capacities. For 19 oxide and nitride films the median was 0.8 too, but that range was 0.5 to 1.6, and it predicted the changes between one laboratory's films no better than assuming none. In–Zn and In–Ga–Zn oxides read 0.45 to 0.75, and no oxide of Hf or Zr could be checked. Other temperatures are nearly unchecked, and the cold values can be much lower still, as Si₃N₄'s was at 100 K.", "cautions": ["Some of these results are doubtful; see the notes after them."], "at_300_k_w_per_m_k": 0.521, "along_x_y_and_z_at_300_k_w_per_m_k": [0.514, 0.5, 0.55], "by_temperature_w_per_m_k": {"100 K": 0.276, "150 K": 0.368, "200 K": 0.436, "250 K": 0.486, "300 K": 0.521, "400 K": 0.567, "500 K": 0.593, "600 K": 0.608}, "notes_on_the_results": {"cautions": ["In this cell, some interpolated modes away from Γ are imaginary, and are left out."]}}, "dielectric_response": {"method": "Perturbation theory in r²SCAN+rVV10 by our DFT code, on a shifted 2×2×2 mesh, with the ions' part from the harmonic modes at Γ. One soft mode can dominate that part in a cell.", "known_error": "These weren't themselves checked against measurements. In 356 oxide cells both constants were a median 2% above those of a method in VASP, whose static constant erred by about 25% against measured oxides. That one was 1.6 to 1.8 times too high for five of nine films with much La or Zr, and only 0.4 to 0.6 of the four highest measured constants, those of Nb₂O₅, SrTa₂O₆, LaLuO₃ and a bismuth borate.", "electronic_dielectric_constant": 4.69, "static_dielectric_constant": 26.7, "mean_born_charges_e": {"O": -2.55, "Pb": 3.3, "Ta": 5.81}}, "run_times": ["r²SCAN+rVV10 relaxation, perturbation theory with a field and Allen–Feldman sums in our DFT code (100 atoms): 730 s on 16 vCPUs (AMD EPYC)."]}